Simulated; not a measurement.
{"formula": "BN", "space_group": "P6_3/mmc", "property": "phonon-limited carrier mobility", "of": {"carriers": "electrons"}, "method": {"name": "Iterated Boltzmann equation with all phonons and electron–phonon matrix elements in PBEsol at the structure given, dipoles and quadrupoles included, on bands that our own script fitted to HSE06's, without spin–orbit coupling", "program": "ABINIT 10.8.3, and our DFT code for HSE06's bands", "known_error": "It leaves out defects, dopants and two-phonon scattering, and in our tests on ten mobilities it gave 0.7 to 3.2 times the measured value, and typically 1.7 times. None of those ten was across layers, where GaSe's electrons got 5 to 6.5 times their measured mobility."}, "notes": ["The conductivity mass is the harmonic mean over three axes.", "Values without an axis are means over directions.", "The phonon that bends the layers is hard to interpolate, and our own script may have corrected it, which moved that phonon by 15 to 27% in two tests.", "The acoustic phonons' share is that of the resistivity's mean over directions, on the coarser mesh of wavevectors.", "The remaining notes are on the crystal's structure and ground state.", "The gap in r²SCAN+rVV10 is typically 20 to 30% too narrow, by our tests."], "caution": "Some of these results are doubtful; see the notes after them.", "structure": {"cell": {"a": 2.501, "c": 6.525}, "sites": [["B", "2c", "1/3", "2/3", 0.25], ["N", "2d", "1/3", "2/3", 0.75]], "relaxed_in": "r²SCAN+rVV10", "starting_structure": "a measured one from the Crystallography Open Database"}, "values": {"drift_mobility_300K_cm2_per_V_s": 62, "drift_mobility_by_axis_300K_cm2_per_V_s": {"a": 89, "c": 9.1}, "weighted_mobility_300K_cm2_per_V_s": 230, "diffusion_coefficient_300K_cm2_per_s": 1.6, "momentum_relaxation_time_300K_fs": 22, "acoustic_branches_share_of_resistance_to_nearest_5_percent": 40, "conductivity_mass_300K_in_electron_masses": 0.62, "conductivity_mass_by_axis_300K_in_electron_masses": {"a": 0.45, "c": 2.6}, "density_of_states_mass_of_all_valleys_300K_in_electron_masses": 2.4, "effective_density_of_states_300K_1e19_per_cm3": 9.3, "modelled_seebeck_coefficient_at_1e18_per_cm3_300K_microvolt_per_K": -590, "modelled_highest_power_factor_300K_microwatt_per_cm_K2": 44, "electronic_permittivity": 3.7, "static_permittivity": 5.1, "highest_phonon_energy_meV": 203}, "measured": ["The measured static permittivity is 3.4, along c, at room temperature, by radio-frequency capacitance, on thin flakes (Pierret et al., arXiv:2201.05826, 2022).", "The measured electronic permittivity is 2.86, along c, by optical measurements (quoted by Pierret et al., arXiv:2201.05826, 2022).", "The measured electronic permittivity is 4.95, in the basal plane, by optical measurements (quoted by Pierret et al., arXiv:2201.05826, 2022).", "A static permittivity can change greatly with temperature where a phonon is soft."], "ground_state": {"method": "r²SCAN+rVV10", "program": "our DFT code", "energy_above_hull_meV_per_atom": 0, "magnetic_order": "none"}, "notes_on_the_results": {"notes": ["The power factor isn't converged with the carriers' mesh of wavevectors.", "The electrons lie in three valleys at M. The band's next minimum is 0.48 eV further from the gap, in two valleys at H.", "The permittivities are PBEsol's, with its gap widened by 1.40 eV, as much as HSE06 widens it between PBEsol's edges. 1/ε∞ − 1/ε₀, together with the polar phonons' energy, sets how strongly those of long wavelength scatter. At shorter wavelengths the scattering keeps more of PBEsol's own screening.", "The Seebeck coefficient and the power factor are from a model with these carriers alone, in which the conductivity is a power of the energy, fitted to the Boltzmann equation's solution. The power factor is the highest within the doping that the model covers, at about 2 × 10²⁰ per cm³. The model leaves out scattering by dopants, screening by their carriers, and phonon drag. In our tests on 19 samples of seven crystals, within the doping that it covers, it gave 0.3 to 1.4 times the measured Seebeck coefficients, and typically 0.8 times. It gave 1.2 to 6 times four measured power factors. Whether a crystal with so wide a gap can be doped that far isn't calculated. With a third as many wavevectors the power factor is 39% higher, so it isn't converged and is probably too high.", "With PBEsol's own bands (conductivity mass 0.64 mₑ) and electronic permittivity (4.1), the mobility would be about the same. With a third as many wavevectors for the carriers, the mobility is 18% higher, so a finer mesh would probably lower it further. That is for the mean. The coarser mesh gives 100 in the basal plane and 11 along c."]}, "run_times": {"this_property": ["ABINIT, PBEsol search for band valleys with its ground state (4 atoms): 48 s on 32 vCPUs (Intel Xeon).", "ABINIT, PBEsol DFPT electron–phonon coupling with its ground state and iterative Boltzmann mobilities (4 atoms, 108-point q-mesh, k-meshes up to 46×46×10 near the band edge): 9.2 min on 60 vCPUs (Intel Xeon)."]}}